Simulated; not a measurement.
{"formula": "MnFeBr4", "space_group": "C2/m", "property": "band gap", "method": {"name": "HSE06, without phonons or spin–orbit coupling", "program": "dft", "known_error": "In our tests on 44 magnetic insulators of 3d metals, HSE06 missed the measured gap, mostly an edge of absorption, by 0.7 eV on average, and was usually too wide."}, "notes": ["The least direct gap is taken within one spin.", "Excitations within a partly filled d shell can absorb light far below this gap.", "Coordinates of k are in the reciprocal axes of the conventional cell.", "The remaining notes are on the crystal's structure and ground state.", "r²SCAN+U+rVV10 can choose the wrong magnetic order, or give one to a crystal that really has none.", "With a U, an order of the d orbitals can distort a crystal far more than it really does."], "structure": {"cell": {"a": 6.643, "b": 3.791, "c": 12.697, "beta": 100.35}, "sites": [["Mn", "2a", 0, 0, 0], ["Fe", "2d", 0, 0.5, 0.5], ["Br", "4i", 0.206, 0, 0.6182], ["Br", "4i", 0.3751, 0, 0.1231]], "relaxed_in": "r²SCAN+U+rVV10 (U = 1.7 eV on Mn and 2.5 eV on Fe)", "starting_structure": "a calculated one, made by putting other elements into a structure from the Materials Project or the Crystallography Open Database and relaxing it with the learned potential PET-OMat"}, "values": {"band_gap_eV": 3.19, "gap_type": "indirect", "valence_top_at": "zone-boundary point k = (0, 0, 0.5)", "conduction_bottom_at": "zone-boundary point k = (0.5, 0.5, 0)", "least_direct_gap_eV": 3.31, "least_direct_gap_at": "zone-boundary point k = (0.5, 0.5, −0.5)", "sizes_of_the_largest_moments_within_atomic_spheres_μB": {"Mn": 4.56, "Fe": 3.65}}, "ground_state": {"method": "r²SCAN+U+rVV10", "program": "dft", "energy_above_hull_meV_per_atom": 2, "band_gap_eV": 2.38, "magnetic_order": "ferrimagnetic"}, "notes_on_the_results": {"notes": ["Both edges belong to the majority spin.", "The remaining notes are on the crystal's structure and ground state.", "The crystal's structure is within 0.1 Å of space group R-3m.", "The crystal's relaxation began in space group R-3m with 6 atoms in the primitive cell, and didn't keep that symmetry."]}, "run_times": {"this_property": ["HSE06 single point with band energies (6 atoms, 60 k-points, bands at 5 k-points, spin-polarised): 26 s on 16 vCPUs (AMD EPYC)."]}}